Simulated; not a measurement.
{"subject": "Diffusion of one Pt adatom on Ru(0001)", "series": ["Adatoms on Ru(0001), in which the adatom changes", "Pt adatoms on metals' close-packed faces, in which the substrate's metal changes"], "substrate": "The cell has Ru₆₄ and one adatom, in 10.79 × 10.79 Å at 60°, and is 21.9 Å high. It was cut from the hcp crystal (a = 2.697 Å in r²SCAN+rVV10, and r²SCAN+rVV10's c/a of 1.577), with close-packed rows along x, and its lowest 32 atoms are held. The clean slab was relaxed in each semilocal method, also from one random shake, which found nothing lower by over 0.02 eV. No other reconstruction was tried, whatever the real face does.", "method": {"r²SCAN+rVV10": "Plane-wave PAW in the DFT code, with a cutoff of 570 eV (the middle of a smooth one), 3 × 3 k-points centred on Γ, Gaussian smearing of 0.15 eV extrapolated to zero, and a dipole correction. Sites and saddles were run without spin, unless a test of each found a lower magnetic state. Each site and saddle is converged to 0.03 eV/Å on DFT's own forces, and each saddle's DFT curvature along its path is negative or nearly zero, unless a doubt says otherwise. Forces had an SCF tolerance of 1e-6 eV an atom, which is looser than the default. Each energy had the default, and the program's search for lower electronic states.", "PBEsol": "Converged in the same way at its own lattice constant (-0.2%), with a cutoff of 420 eV. Its points began at r²SCAN+rVV10's, and it had no search of its own for other sites or paths.", "RPBE": "Converged in the same way at its own lattice constant (+1.4%), with a cutoff of 420 eV. Its points began at r²SCAN+rVV10's, and it had no search of its own for other sites or paths.", "search": "The learned potential PET-MAD-S v1.6.0, corrected to this case's 13 r²SCAN+rVV10 points, proposed the structures. From 6 unlike places it found 2 sites and traced 2 paths between sites, and 4 exchanges with one surface atom, of which DFT followed the lowest if it came within about 0.6 eV of the hops. Every energy here is DFT's, but which sites a saddle joins, and the stability of each point in other directions, rest on that corrected potential. An exchange that DFT didn't follow can still end far below the adatom's lowest site.", "left_out": "The energies have no zero-point or thermal part, and no spin–orbit coupling. The cell is neutral, and the surface has no defects but those named."}, "known_errors": ["Against 87 measured barriers on flat faces, mostly of metals, r²SCAN+rVV10's median error is 26% (0.08 eV), more often too high than too low, which misses our mark of 20%. Between cases that share an adatom or a substrate and differ by over 0.1 eV, it has the right order in 169 of 186 pairs, with a mean error of 47% of the mean difference. The measurements have errors too, and those of different laboratories sometimes differ severalfold. On the 67 that all three have, the median errors are 25% in r²SCAN+rVV10, 26% in PBEsol and 19% in RPBE.", "Against 26 measured adsorption energies of metal atoms, nearly all on metals, r²SCAN+rVV10's median error is 26% (0.53 eV; always guessing the measured median gives 15%), and it binds too strongly in 21. That misses our mark of 10%.", "A harder search from other starts, begun on another potential, was made for 24 random cases of this sort. It changed none of 31 barriers by over 0.03 eV, and 2 more had a value in only one of the searches. Rearranged structures are only met by chance, and it met one over 0.1 eV below the usual search's lowest in 1 of those cases. In one its lowest site was 1.6 eV (20%) higher.", "In 15 random cases on flat metals, two more layers with a finer k-mesh and more vacuum changed barriers by a mean of 0.01 eV (2% of their mean size) and at most 0.03 eV, and adsorption energies by a mean of 0.04 eV (1% or less of their mean size) and at most 0.14 eV. In 1 case the larger cell gave no barrier. In one more the two cells' lowest sites were unlike structures, 2.8 eV apart.", "In 11 random cases on flat metals, a wider cell changed barriers by a mean of 0.01 eV (3% of their mean size) and at most 0.07 eV, and adsorption energies by a mean of 0.04 eV (1% of their mean size) and at most 0.11 eV. In one more the two cells' lowest sites were unlike structures, 1.1 eV apart."], "meanings": "An adsorption energy is from the clean slab and the free atom, and is negative where the atom binds. A barrier for hopping is the highest saddle on the lowest route that was found from the adatom's lowest site to a copy of it, less that site's energy. A structure counts as rearranged, and not as a site, if an atom of the slab has left its place, or if the adatom lies over 2 Å below where it would touch the slab from above (by covalent radii).", "energies_eV": {"barrier for hopping, in the easiest direction": {"r²SCAN+rVV10": 0.287, "PBEsol": 0.274, "RPBE": 0.235}, "adsorption energy": {"r²SCAN+rVV10": -5.581, "PBEsol": -5.83, "RPBE": -4.638}}, "agreement_between_methods": ["The barrier for hopping spans 0.052 eV among these 3 methods, or 20% of their mean size.", "The adsorption energy spans 1.192 eV among these 3 methods, or 22% of their mean size.", "They agree on the sign of each energy that more than one of them gives."], "rates_per_second": {"about": "At 25, 100, 250 and 400 °C, for crossing one copy of that saddle from the site that its barrier counts from, by transition-state theory with no tunnelling or recrossing. Every method takes r²SCAN+rVV10's prefactors, which treat the adatom alone, on a held slab, as a quantum harmonic oscillator. The prefactors haven't been checked against measurements, and an error of 0.1 eV in a barrier changes a rate 49-fold at 25 °C and 5.6-fold at 400 °C.", "hopping, in the easiest direction": {"prefactor": "1.9e12, 1.9e12, 1.9e12, 1.9e12 (from vibrations of 2.1, 2.1 and 4.3 THz at the site, and 2.3 and 4.4 THz across the saddle)", "r²SCAN+rVV10": "2.7e7, 2.5e8, 3.2e9, 1.3e10", "PBEsol": "4.4e7, 3.7e8, 4.3e9, 1.7e10", "RPBE": "2.0e8, 1.3e9, 1.0e10, 3.3e10", "fastest_over_slowest": "7.6, 5, 3.2, 2.5"}}, "routes_in_r²SCAN+rVV10": {"barrier for hopping, in the easiest direction": "Routes of this height span the whole plane. On the corrected potential one of them has 2 moves, of 1.6 and 1.6 Å, and advances by (-1.4, 2.3) Å."}, "sites_and_saddles_in_r²SCAN+rVV10": {"lowest site": {"place": "an hcp hollow (above an atom of the second layer)", "nearest_neighbours_A": "3 Ru at 2.52", "height_over_the_clean_slab's_outermost_atom_A": 1.93, "most_displaced_atom_of_the_slab": "Ru, by 0.12 Å", "adatom's_Bader_charge_e": -0.4, "adatom's_Hirshfeld_moment_muB": 0.0, "change_in_the_work_function_eV": -0.23, "atoms_around_the_adatom_A": "Pt 0.00 0.00 0.00; Ru 1.45 -0.84 -1.89; Ru 0.00 1.67 -1.89; Ru -1.45 -0.83 -1.89; Ru 2.71 1.57 -1.92; Ru 0.00 -3.13 -1.92; Ru -2.71 1.57 -1.92; Ru 0.00 0.00 -3.98"}, "saddle of the hop": {"energy_over_the_lowest_site_eV": 0.287, "place": "0.2 Å from a bridge", "nearest_neighbours_A": "2 Ru at 2.48, 1 Ru at 2.90", "height_over_the_clean_slab's_outermost_atom_A": 2.03, "most_displaced_atom_of_the_slab": "Ru, by 0.09 Å", "adatom's_Bader_charge_e": -0.4, "adatom's_Hirshfeld_moment_muB": 0.0, "change_in_the_work_function_eV": -0.21, "adatom's_rough_share_of_the_motion_along_the_path": 0.96, "atoms_around_the_adatom_A": "Pt 0.00 0.00 0.00; Ru 0.58 -1.31 -2.02; Ru -0.85 1.16 -2.02; Ru 1.83 1.06 -1.99; Ru -2.16 -1.25 -2.00; Ru 0.52 3.43 -2.03; Ru 3.23 -1.27 -2.03"}, "other site 1": {"energy_over_the_lowest_site_eV": 0.215, "place": "an fcc hollow (above no atom of the second layer)", "nearest_neighbours_A": "3 Ru at 2.56", "height_over_the_clean_slab's_outermost_atom_A": 2.06, "most_displaced_atom_of_the_slab": "Ru, by 0.03 Å", "adatom's_Bader_charge_e": -0.39, "adatom's_Hirshfeld_moment_muB": 0.0, "change_in_the_work_function_eV": -0.23, "atoms_around_the_adatom_A": "Pt 0.00 0.00 0.00; Ru 0.00 -1.56 -2.03; Ru -1.35 0.78 -2.03; Ru 1.35 0.78 -2.03; Ru -2.70 -1.56 -2.06; Ru 2.70 -1.56 -2.06; Ru 0.00 3.12 -2.06"}}, "clean_surface": {"work_function_eV": {"r²SCAN+rVV10": 5.15, "PBEsol": 5.18, "RPBE": 4.85}, "top_layer's_d_band_centre_from_the_Fermi_level_eV": {"r²SCAN+rVV10": {"Ru": -1.57}}}, "free_atom": {"moment_muB": {"r²SCAN+rVV10": 2.0, "PBEsol": 2.0, "RPBE": 2.0}, "has_fractional_occupations_in": ["PBEsol"]}, "run_times": ["r²SCAN+rVV10 relaxation of a bulk metal in the DFT code (2 atoms): 12 s on 8 vCPUs (AMD EPYC).", "r²SCAN+rVV10 relaxation of a clean slab (64 atoms): 898 s on 16 vCPUs (AMD EPYC).", "search for sites and paths on the learned potential PET-MAD-S v1.6.0 (65 atoms): 172 s on 8 vCPUs (AMD EPYC).", "r²SCAN+rVV10 single points that steer the search in the DFT code, 3 runs (65 atoms): 210 to 445 s each on 16 vCPUs (AMD EPYC, Intel Xeon).", "search for sites and paths on the learned potential PET-MAD-S v1.6.0, corrected to the DFT points so far, 2 runs (65 atoms): 162 to 387 s each on 8 vCPUs (AMD EPYC).", "r²SCAN+rVV10 points that settle a minimum, and its search for lower states, in the DFT code, 2 runs (65 atoms): 1,499 to 2,594 s each on 16 vCPUs (Intel Xeon, Intel Xeon 6975P-C).", "r²SCAN+rVV10 points that settle a saddle, and its search for lower states, in the DFT code (65 atoms): 1,205 s on 16 vCPUs (Intel Xeon).", "r²SCAN+rVV10 single point of a clean slab, with the search for lower states, in the DFT code (64 atoms): 1,205 s on 16 vCPUs (AMD EPYC).", "r²SCAN+rVV10 states of a free atom in the DFT code (1 atoms): 323 s on 8 vCPUs (AMD EPYC).", "r²SCAN+rVV10 single points for the adatom's vibrations in the DFT code, 2 runs (65 atoms): 450 to 451 s each on 16 vCPUs (Intel Xeon 6975P-C).", "PBEsol relaxation of a bulk metal in the DFT code (2 atoms): 8 s on 8 vCPUs (AMD EPYC).", "PBEsol relaxation of a clean slab, 2 runs (64 atoms): 13 to 207 s each on 16 vCPUs (AMD EPYC).", "PBEsol single point of a clean slab, with the search for lower states, in the DFT code (64 atoms): 151 s on 16 vCPUs (AMD EPYC).", "PBEsol states of a free atom in the DFT code (1 atoms): 16 s on 8 vCPUs (AMD EPYC).", "PBEsol points that settle a minimum, and its search for lower states, in the DFT code, 2 runs (65 atoms): 137 to 291 s each on 16 vCPUs (AMD EPYC, Intel Xeon).", "PBEsol points that settle a saddle, and its search for lower states, in the DFT code (65 atoms): 802 s on 16 vCPUs (Intel Xeon).", "RPBE relaxation of a bulk metal in the DFT code (2 atoms): 8 s on 8 vCPUs (AMD EPYC).", "RPBE relaxation of a clean slab, 2 runs (64 atoms): 14 to 187 s each on 16 vCPUs (AMD EPYC).", "RPBE single point of a clean slab, with the search for lower states, in the DFT code (64 atoms): 196 s on 16 vCPUs (AMD EPYC).", "RPBE states of a free atom in the DFT code (1 atoms): 24 s on 8 vCPUs (AMD EPYC).", "RPBE points that settle a minimum, and its search for lower states, in the DFT code, 2 runs (65 atoms): 249 to 262 s each on 16 vCPUs (Intel Xeon).", "RPBE points that settle a saddle, and its search for lower states, in the DFT code (65 atoms): 430 s on 16 vCPUs (AMD EPYC 9755)."]}